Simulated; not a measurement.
{"formula": "Au2InGaTe4", "space_group": "I-4", "property": "electronic permittivity and Born charges", "method": {"name": "HSE06 perturbation theory, with the ions held, on the structure from r²SCAN+rVV10", "program": "dft", "known_error": "In our tests of HSE06 on 19 crystals without moments, the electronic permittivity was typically 2% from the measured one, and at worst 35% too low."}, "notes": ["HSE06, or a U, can also open a gap in a crystal that is really a metal, and an insulator's response then doesn't apply to it.", "The structure's stability wasn't tested in HSE06."], "caution": "Some of these results are doubtful; see the notes after them.", "values": {"electronic_permittivity": null, "refractive_index": null, "principal_refractive_indices": null, "birefringence": null, "reflectance_below_the_gap": null, "electronic_polarisability_Å3_per_formula_unit": null, "electronic_permittivity_tensor": null, "born_charges_e": null}, "structure": {"cell": {"a": 6.31, "c": 12.518}, "sites": [["Au", "2a", 0, 0, 0], ["Au", "2c", 0, 0.5, 0.25], ["In", "2b", 0, 0, 0.5], ["Ga", "2d", 0, 0.5, 0.75], ["Te", "8g", 0.2377, 0.2486, 0.8697]], "relaxed_in": "r²SCAN+rVV10", "starting_structure": "a calculated one from the Open Quantum Materials Database"}, "ground_state": {"method": "r²SCAN+rVV10", "program": "dft", "energy_above_hull_meV_per_atom": 41, "magnetic_order": "none"}, "notes_on_the_results": {"notes": ["The numbers that follow are only as calculated, and are too unsure to count as results. The response to a field didn't converge with the k-points of our usual mesh, and no finer one was run. In HSE06 the least direct gap is under our limit of 0.3 eV, below which the response to a field may not be converged.", "Electronic permittivity ε∞, with the ions held: 12.09 in the plane of a and b and 13.19 along c, with a mean of 12.45. Well below the gap and above the vibrations, the mean gives a refractive index of 3.529, and the birefringence is 0.155, with the higher index for a field along c.", "Born charges in e, as means over directions: Au1 +2.29 (principal values +2.08, +2.08 and +2.69), Au2 +2.22 (principal values +2.10, +2.10 and +2.48), In +2.90, Ga +2.55, Te −2.49 (principal values −3.39, −2.12 and −1.96).", "The crystal has no gap in r²SCAN+rVV10, and a separate run found one of 0.19 eV in HSE06. Band gap in HSE06, with spin–orbit coupling: none, or under 0.05 eV, against 0.19 eV without it.", "Where the gap without exact exchange is narrow or closed, as it is here, HSE06's electronic permittivity can be far off.", "The remaining notes are on the crystal's structure and ground state.", "The ground state's bands, in r²SCAN+rVV10, touch or overlap only slightly, and that functional can close a real gap."]}, "run_times": {"this_property": ["HSE06 single point (8 atoms, 32 k-points): 35 s on 16 vCPUs (Intel Xeon).", "HSE06 DFPT permittivity and Born charges with their ground state (8 atoms, 32 k-points): 21 min on 16 vCPUs (Intel Xeon).", "Together these used 5.6 vCPU-hours."]}}